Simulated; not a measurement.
{"formula": "Ti3NbS8", "space_group": "R-3m", "property": "optical response and colour of a metal", "method": {"name": "r²SCAN+rVV10", "program": "dft", "known_error": "In our tests on 21 metals, its reflectance near 633 nm missed the measured one by 4 percentage points in the median, but by 19 to 28 in copper, TiN and AuAl₂, and in an earlier test by 38 in VN."}, "notes": ["The spectrum is that of independent particles, without local fields or spin–orbit coupling. The free electrons' damping isn't calculated, but taken as 0.1 eV. The transitions between bands are smeared by 0.1 eV, and their lifetimes, which would smooth peaks and dips, are left out.", "A reflectance is a flat surface's at normal incidence, and the colour is that of its mirror reflection in daylight. They and ε are means over polarisations. The film is free-standing and has that mean ε, and the sunlight is AM1.5G. The sphere is far smaller than the wavelength, and a value for a range is a mean over photon energy. The dip is the lowest clear local minimum from 390 to 750 nm, and its place is only rough.", "Local fields would change ε most for light polarised perpendicular to its layers.", "The lowest plasmon is taken as the first energy at which ε₁ rises through zero with an ε₂ under 2, or under 5 if that zero is sharp. The strongest peak of energy loss can lie far higher."], "structure": {"cell": {"a": 6.799, "c": 17.836}, "sites": [["Ti", "9d", 0.5, 0, 0.5], ["Nb", "3b", 0, 0, 0.5], ["S", "6c", 0, 0, 0.246], ["S", "18h", 0.1648, 0.8352, 0.0855]], "relaxed_in": "r²SCAN+rVV10", "starting_structure": "a calculated one from the Alexandria database"}, "values": {"unscreened_plasma_energy_of_free_electrons_eV": 2.65, "least_unscreened_plasma_energy_over_polarisations_eV": 1.34, "polarisation_of_plasmon_and_onset": "across c", "lowest_plasmon_eV": 7.65, "interband_onset_eV": null, "reflectance_percent": {"450 nm": 22, "550 nm": 41, "633 nm": 45, "650 nm": 45}, "permittivity_at_633_nm": {"ε1": 2.4, "ε2": 14}, "dip_in_reflectance": {"wavelength_nm": 420, "reflectance_percent": 19}, "interband_ε2": {"0.5 eV": 2.6, "0.75 eV": 6.1, "1 eV": 7.2, "1.25 eV": 7.5, "1.5 eV": 9.3, "2 eV": 13, "3 eV": 3.0, "5 eV": 9.0}, "colour_CIELAB": {"L*": 69, "a*": -2, "b*": 24, "C*": 24}, "sunlight_absorbed_by_an_opaque_piece_percent": 64, "daylight_through_a_10_nm_film_percent": 45, "width_of_hyperbolic_range_eV": 0.09, "absorption_of_a_small_sphere_in_water_um2_per_um3": {"400 to 700 nm": 17, "700 to 1350 nm": 4.3}, "mean_interband_ε2_from_800_to_2500_nm": 6.7}, "ground_state": {"method": "r²SCAN+rVV10", "program": "dft", "energy_above_hull_meV_per_atom": 22, "magnetic_order": "none"}, "notes_on_the_results": {"notes": ["The free electrons' plasma energy is 2.65 eV (3.1 across c and 1.3 along c). The plasmon is given for light polarised across c, where the crystal conducts best. That polarisation's ε₁ first rises through zero at 0.66 eV, but with an ε₂ of 9.2 that is too damped to count as a plasmon. The lowest zero that is sharp, or has little loss, is the plasmon at 7.65 eV. By axis, the lowest plasmons are: 7.65 eV (a zero at 0.66 eV is too damped) across c and 7.60 eV (a zero at 0.43 eV is too damped) along c.", "Up to 8 eV, the mean ε₂ of the transitions between bands has local peaks of 16 at 1.8 eV and 12 at 4.6 eV. For light polarised across c, the ε₂ of the transitions between bands is already over 1 at 0.3 eV, the lowest energy that is looked at, so no onset is given. A clear window, in which it stays under 1 just above the plasmon, is looked for only where the plasmon lies under 5 eV.", "At 633 nm, by axis, ε is −0.52 + 18i across c and 8.2 + 6.1i along c. Depending on the polarisation, it reflects 52% across c and 30% along c, a contrast of 23 points by the unrounded values.", "Between 0.5 and 5 eV, a small sphere of it in water absorbs with its most prominent peak at 2.49 eV, where its cross-section for each volume is 26 μm² per μm³ and ε is −0.24 + 6.2i for the polarisation that absorbs most. By 5 eV that cross-section has risen further, to 44. The sphere's plasmon needs ε₁ near −3.5 and a small ε₂.", "From 0.48 eV to 0.57 eV the crystal is hyperbolic: ε₁ is negative for one polarisation and positive for another, and in both larger in size than ε₂. The loss matters least at 0.51 eV, where ε is −18 + 11i across c and 2.8 + 1.5i along c. Its lower end is set by the positive ε₁, and just beyond it ε is 1.6 + 1.8i along c. Its upper end is set by the negative ε₁, and just beyond it ε is −8.2 + 8.5i across c.", "The remaining notes are on the crystal's structure and ground state.", "The crystal's relaxation began in space group C2/m with 12 atoms in the primitive cell, and ended within 0.03 Å of the higher symmetry of space group R-3m."]}, "run_times": {"this_property": ["r²SCAN+rVV10 single point with independent-particle optics (12 atoms, 288 k-points, 144-point k-mesh for the optics, 140 bands, k·p interpolation between the k-points): 42 s on 16 vCPUs (AMD EPYC)."]}}